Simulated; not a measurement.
{"formula": "MgMo2Si2", "space_group": "P4/mbm", "property": "plasma frequency and Fermi velocity", "method": {"name": "r²SCAN", "program": "The DFT code and BoltzTraP2 26.3.1", "known_error": "In our tests on 28 metals, its plasma frequencies missed the measured ones by 13% in the median and were mostly too high, most of all in the magnets Fe and FeSn, at 1.7 and 2.6 times the measured."}, "notes": ["BoltzTraP2 interpolated the bands from 16380 irreducible k-points. The sums over the Fermi surface are at 300 K, without spin–orbit coupling. The plasma frequency is Drude's, unscreened. All electrons are taken to have one mean free path λ, which isn't calculated. Correlations that make electrons heavier are left out."], "caution": "The crystal's structure or ground state is in some doubt; see the notes after the results.", "structure": {"cell": {"a": 6.605, "c": 3.324}, "sites": [["Mg", "2a", 0, 0, 0], ["Mo", "4h", 0.1668, 0.6668, 0.5], ["Si", "4g", 0.3716, 0.8716, 0]], "relaxed_in": "r²SCAN", "starting_structure": "a calculated one from the Alexandria database"}, "values": {"plasma_frequency_eV": 1.5, "rms_fermi_velocity_1e5_m_per_s": 3.05, "resistivity_times_mean_free_path_1e-16_ohm_m2": 72.8, "lowest_plasma_frequency_eV": 1.13, "highest_plasma_frequency_eV": 2.04, "resistivity_times_mean_free_path_along_best_axis_1e-16_ohm_m2": 42.2, "resistivity_times_mean_free_path_along_worst_axis_1e-16_ohm_m2": 114}, "ground_state": {"method": "r²SCAN", "program": "dft", "energy_above_hull_meV_per_atom": 3, "magnetic_order": "none"}, "notes_on_the_results": {"notes": ["The plasma frequency is 1.13 eV in the ab plane and 2.04 along c, with a root mean square of 1.50. On their own k-mesh, these sums have 0.13 states per eV and atom at the Fermi level.", "The resistivity times λ is 114 × 10⁻¹⁶ Ω m² in the ab plane and 42.2 along c, with a harmonic mean of 72.8.", "The remaining notes are on the crystal's structure and ground state.", "The ground state's bands, in r²SCAN, touch or overlap only slightly, and that functional can close a real gap."]}, "run_times": {"this_property": ["r²SCAN single point with band energies (10 atoms, 300 k-points, bands at 64 k-points): 12 s on 4 vCPUs (AMD EPYC).", "r²SCAN single point with band energies, 24 runs (10 atoms, 300 k-points): from 5 s (bands at 150 k-points) to 27 s (bands at 1,820 k-points) on 16 vCPUs (AMD EPYC), summing to 6.5 min.", "BoltzTraP2, band interpolation and Boltzmann transport, 5 runs (10 atoms): from 2 s (8 bands, 64 irreducible k-points) to 45 s (8 bands, 2,299 irreducible k-points) on 4 vCPUs (AMD EPYC), summing to 62 s.", "BoltzTraP2, band interpolation and Boltzmann transport, 2 runs (10 atoms, 8 bands): 2.8 min (6,075 irreducible k-points) and 26 min (16,380 irreducible k-points) on 32 vCPUs.", "Together these used 17 vCPU-hours."]}}